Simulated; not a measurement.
{"formula": "ZnSe", "space_group": "Fm-3m", "property": "surface energy and work function", "of": {"face": "(1 0 0)", "termination": "ZnSe, with ZnSe at 2.66 Å beneath it as cut"}, "method": {"name": "r²SCAN on a slab", "program": "dft", "known_error": "In our r²SCAN tests, work functions were 0.2 eV too low on average and up to 0.7 (37 faces of 16 crystals), and five elements' mean surface energies within 21% of measurement; compounds' are untested."}, "notes": ["The surface stress is rough: in our test on one face of a metal, it went from 0.8 to 1.9 N/m with the mesh and the thickness.", "The cut breaks 14.2 Zn–Se (2.66 Å) bonds per nm², for the two new faces together.", "The slab is bare and stoichiometric. A learned potential (PET-OMat) chose its cut and starting positions, from which r²SCAN relaxed it. A reconstruction may have been missed, and no other thickness was tried."], "caution": "Some of these results are doubtful; see the notes after them.", "values": {"surface_energy_J_per_m2": 0.26, "work_function_eV": 5.32, "tensile_surface_stress_averaged_over_directions_N_per_m": 1.9, "outer_atoms_move_out_from_slab_middle_A": {"Zn": -0.17, "Se": 0.16}}, "measured": ["Measured on ZnSe (F-43m): surface energy 0.6 J/m² ((110) face, fracture energy, fracture experiments).", "Measured on ZnSe (F-43m): work function 4.84 eV."], "structure": {"cell": {"a": 5.316}, "sites": [["Zn", "4a", 0, 0, 0], ["Se", "4b", 0.5, 0.5, 0.5]], "relaxed_in": "r²SCAN", "starting_structure": "a calculated one from the Materials Cloud three-dimensional crystals database, as copied in the data set Massive Atomic Diversity", "slab": {"atoms": 12, "thickness_A": 15.9, "surface_cell": {"a": 3.76, "b": 3.76, "gamma": 90.0}}}, "ground_state": {"method": "r²SCAN", "program": "dft", "energy_above_hull_meV_per_atom": 319, "magnetic_order": "none"}, "notes_on_the_results": {"notes": ["The atoms of so soft a crystal can stay where the learned potential left them, with forces under the limit, so the outer atoms' moves are unsure.", "The remaining notes are on the crystal's structure and ground state.", "The crystal lies 319 meV per atom above another structure of this formula, a measured one (COD 9008857) in space group F-43m."]}, "run_times": {"this_property": ["The learned potential PET-OMat, first guess at the structure, which DFT may not use (2 atoms): 9 s on 4 vCPUs (Intel Xeon).", "The learned potential PET-OMat, screening and relaxations of candidate slabs, 4 runs (at most 112 atoms): from 28 s to 2.0 min (both of those: 1 face) on 16 vCPUs, summing to 4.8 min.", "r²SCAN relaxation in a fixed cell, 5 runs (cell with vacuum): from 10 s (12 atoms, 100 k-points, 4 steps) to 95 s (52 atoms, 28 k-points, 5 steps) on 16 vCPUs (AMD EPYC), summing to 3.1 min.", "r²SCAN single point, 5 runs: from 8 s (2 atoms, 6,655 k-points) to 53 s (4 atoms, 3,080 k-points) on 4 vCPUs (AMD EPYC), summing to 2.0 min.", "r²SCAN single point, 5 runs: from 25 s (4 atoms, 3,025 k-points) to 75 s (52 atoms, 55 k-points, cell with vacuum) on 16 vCPUs (AMD EPYC), summing to 3.5 min.", "Together these used 3.2 vCPU-hours.", "These runs were for 5 cuts of its faces together."]}}